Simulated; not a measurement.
{"material": "amorphous Hf₀.₇Al₀.₃O₁.₈₅ on Si", "family": "amorphous insulators on silicon, germanium and other cubic channels", "design": {"channel": "Si", "host": "Hf", "guest": "Al", "share": 0.3, "nitrogen": 0}, "what": "one cell of amorphous Hf₀.₇Al₀.₃O₁.₈₅", "formula": "Al12Hf28O74", "method": "Quenched from the melt with the learned potential PET-MAD, which also gave the vibrations, and relaxed with its cell in r²SCAN (our DFT code). The gap with vibrations is from one snapshot, so its difference from the gap at rest is noisy. A gap is at Γ. It passes over one filled level for every 20 anions, and up to as many empty ones that are spread over fewer than ten atoms. The optical permittivity is from r²SCAN in VASP.", "check_against_measurements": {"summary": "This method failed its check, against internal photoemission from one group on 12 channels and photoemission from seven groups on silicon. Between channels, a change in the insulator's conduction edge over the channel's valence edge was 0.68 eV off (root mean square), where 0.5 was allowed and predicting no change gives 0.70. A change of insulator was 0.69 eV off for electrons, against 0.64, and 0.87 for holes, against 0.92. Without silica, both were about twice as far off as predicting no change. Against internal photoemission, the conduction edges of insulators other than silica lay 0.5 eV too low on silicon, on average, and 0.5 eV too high on germanium. Barriers for holes were 0.7 eV too high on average, and Al₂O₃'s and HfO₂'s on silicon 0.9 to 2.3 eV too high. Nine of the alloy channels weren't compared, SiGe among them. The channel's gap, which the barrier for electrons subtracts, is unchecked, as are the density, the permittivity and the bonds.", "properties": {}}, "caveats": ["By our own rule, a cell is partly crystallised if its cations' strongest Bragg peak is over half a perfect crystal's. Glassy ones have 0.15 to 0.4 of it, and some lie between.", "The hybrid's gaps of these glasses can miss those of real films by about 2 eV either way. Silica's is 9.9 eV against a measured 8.9 (Afanas'ev and Stesmans, 2000)."], "quench_ps": 13.8, "partly_crystallised": false, "density_g_cm3": 7.536, "optical_permittivity_zz": 3.774, "gap_ev": {"r2scan": 4.39, "hse06": 5.488, "dielectric_dependent_pbe0": 6.4, "dielectric_dependent_pbe0_with_vibrations": 5.929}, "cations": {"Al": {"anions_around": 4.25, "median_bond_angstrom": 1.782}, "Hf": {"anions_around": 6.607, "median_bond_angstrom": 2.119}}, "largest_force_left_ev_angstrom": 0.018, "structure_from_learned_potential": {"lattice_angstrom": [[11.292, 0.0, 0.0], [0.0, 11.292, 0.0], [0.0, 0.0, 11.292]], "sites_fractional": [["O", 0.7254, 0.2926, 0.2436], ["O", 0.289, 0.9547, 0.1613], ["O", 0.1308, 0.3225, 0.6651], ["Hf", 0.3873, 0.0778, 0.0574], ["Al", 0.3795, 0.3338, 0.9016], ["O", 0.4792, 0.1033, 0.5703], ["O", 0.9744, 0.0592, 0.6953], ["Hf", 0.8954, 0.3336, 0.1922], ["Hf", 0.0101, 0.9045, 0.6037], ["O", 0.5453, 0.6604, 0.4205], ["Al", 0.3965, 0.6388, 0.4651], ["O", 0.7839, 0.5057, 0.8388], ["O", 0.9623, 0.9231, 0.9864], ["Al", 0.4658, 0.391, 0.3811], ["Hf", 0.4297, 0.5707, 0.116], ["Al", 0.6367, 0.5618, 0.33], ["Hf", 0.8643, 0.6017, 0.6992], ["O", 0.1389, 0.7721, 0.5532], ["Hf", 0.8375, 0.853, 0.3355], ["O", 0.0372, 0.2727, 0.8578], ["O", 0.3712, 0.9564, 0.7139], ["O", 0.3156, 0.7095, 0.3512], ["Hf", 0.2873, 0.3851, 0.5939], ["Hf", 0.0419, 0.0729, 0.3493], ["O", 0.9648, 0.6871, 0.046], ["O", 0.5504, 0.8501, 0.5955], ["O", 0.211, 0.1052, 0.757], ["Al", 0.6339, 0.7405, 0.5207], ["O", 0.3955, 0.2522, 0.3749], ["Hf", 0.0099, 0.39, 0.5336], ["O", 0.9625, 0.7504, 0.4093], ["O", 0.9081, 0.182, 0.311], ["O", 0.7125, 0.9983, 0.6635], ["O", 0.0381, 0.6485, 0.7371], ["O", 0.3934, 0.484, 0.4883], ["Hf", 0.8674, 0.3386, 0.8849], ["Hf", 0.8232, 0.1412, 0.6486], ["O", 0.6109, 0.4276, 0.3995], ["O", 0.2547, 0.9227, 0.3828], ["O", 0.0862, 0.6273, 0.2702], ["O", 0.1718, 0.3936, 0.4447], ["O", 0.9159, 0.9778, 0.4483], ["O", 0.2884, 0.7571, 0.7942], ["Hf", 0.1172, 0.2344, 0.0187], ["O", 0.2564, 0.61, 0.1016], ["O", 0.3912, 0.3324, 0.7404], ["O", 0.7171, 0.1693, 0.5039], ["O", 0.4127, 0.1766, 0.9012], ["O", 0.7526, 0.0829, 0.074], ["O", 0.1463, 0.607, 0.9178], ["Hf", 0.6078, 0.3473, 0.1119], ["Hf", 0.1036, 0.449, 0.8125], ["O", 0.6961, 0.8552, 0.4366], ["O", 0.228, 0.3668, 0.9266], ["Hf", 0.0818, 0.5573, 0.0947], ["O", 0.7041, 0.8979, 0.9266], ["O", 0.959, 0.2254, 0.5526], ["O", 0.1952, 0.0652, 0.9788], ["O", 0.4245, 0.6666, 0.9626], ["Al", 0.2725, 0.695, 0.9487], ["Hf", 0.3978, 0.8662, 0.2677], ["O", 0.9432, 0.401, 0.3617], ["Al", 0.1017, 0.1566, 0.6487], ["O", 0.8414, 0.7182, 0.8539], ["O", 0.6806, 0.0569, 0.3168], ["O", 0.5242, 0.9543, 0.1322], ["O", 0.9445, 0.4306, 0.7137], ["O", 0.8936, 0.5151, 0.17], ["O", 0.2863, 0.2034, 0.5773], ["O", 0.7546, 0.3917, 0.0301], ["O", 0.1281, 0.0481, 0.5252], ["O", 0.9831, 0.4736, 0.9552], ["Hf", 0.1051, 0.9522, 0.0971], ["Hf", 0.3228, 0.0869, 0.4448], ["Hf", 0.9259, 0.5803, 0.3459], ["Hf", 0.1448, 0.7758, 0.3735], ["O", 0.9353, 0.2526, 0.0432], ["O", 0.1023, 0.3752, 0.16], ["Al", 0.4323, 0.8094, 0.7006], ["Hf", 0.2458, 0.3201, 0.2696], ["O", 0.0924, 0.8781, 0.7669], ["Al", 0.2093, 0.6857, 0.671], ["O", 0.468, 0.9848, 0.379], ["Al", 0.7586, 0.1857, 0.3552], ["O", 0.1765, 0.8222, 0.9824], ["O", 0.9193, 0.5499, 0.5274], ["O", 0.7743, 0.2341, 0.7815], ["Al", 0.8122, 0.948, 0.0338], ["Hf", 0.0182, 0.7591, 0.886], ["O", 0.8738, 0.8169, 0.6594], ["Hf", 0.808, 0.5901, 0.9975], ["O", 0.0521, 0.9032, 0.2664], ["O", 0.664, 0.6773, 0.0243], ["O", 0.0687, 0.1098, 0.1625], ["O", 0.7045, 0.6735, 0.6405], ["O", 0.3807, 0.4427, 0.252], ["O", 0.8038, 0.8703, 0.1702], ["O", 0.4705, 0.4117, 0.006], ["Hf", 0.6113, 0.0105, 0.4965], ["O", 0.194, 0.1672, 0.346], ["O", 0.3969, 0.932, 0.9469], ["O", 0.2851, 0.2258, 0.1212], ["Hf", 0.2425, 0.9442, 0.8412], ["Hf", 0.5454, 0.8082, 0.9943], ["Al", 0.6342, 0.0632, 0.1665], ["O", 0.5931, 0.5116, 0.1862], ["O", 0.2205, 0.5269, 0.6839], ["O", 0.4762, 0.7352, 0.1707], ["Hf", 0.384, 0.1421, 0.7176], ["O", 0.7638, 0.6519, 0.3332], ["O", 0.5327, 0.1822, 0.1276], ["O", 0.3615, 0.7046, 0.5996], ["O", 0.5461, 0.7891, 0.8097], ["Hf", 0.7124, 0.8392, 0.7543]]}, "structure_after_r2scan": {"lattice_angstrom": [[11.454, 0.076, -0.234], [0.076, 11.121, -0.034], [-0.234, -0.034, 11.258]], "sites_fractional": [["O", 0.7253, 0.2944, 0.2446], ["O", 0.2928, 0.9534, 0.1639], ["O", 0.1297, 0.3233, 0.6632], ["Hf", 0.3865, 0.0779, 0.0609], ["Al", 0.3714, 0.3356, 0.9053], ["O", 0.4817, 0.1043, 0.5782], ["O", 0.9757, 0.0526, 0.6901], ["Hf", 0.8902, 0.3348, 0.1871], ["Hf", 0.0056, 0.8932, 0.5956], ["O", 0.5436, 0.66, 0.4197], ["Al", 0.4, 0.6332, 0.4635], ["O", 0.7824, 0.5024, 0.8385], ["O", 0.96, 0.9288, 0.9843], ["Al", 0.4683, 0.3873, 0.3867], ["Hf", 0.4263, 0.5687, 0.122], ["Al", 0.6372, 0.5597, 0.3333], ["Hf", 0.8543, 0.5936, 0.6963], ["O", 0.1421, 0.7623, 0.5524], ["Hf", 0.8238, 0.86, 0.3378], ["O", 0.0347, 0.2698, 0.8538], ["O", 0.3683, 0.9572, 0.7141], ["O", 0.3163, 0.7024, 0.3488], ["Hf", 0.2832, 0.387, 0.5954], ["Hf", 0.0434, 0.0746, 0.3494], ["O", 0.9696, 0.6907, 0.0417], ["O", 0.5488, 0.857, 0.5983], ["O", 0.2104, 0.1064, 0.7542], ["Al", 0.6269, 0.7443, 0.5231], ["O", 0.397, 0.249, 0.3771], ["Hf", 0.0074, 0.3902, 0.5296], ["O", 0.963, 0.7619, 0.4084], ["O", 0.9089, 0.1832, 0.3038], ["O", 0.7197, 0.9985, 0.6614], ["O", 0.0178, 0.6317, 0.7479], ["O", 0.396, 0.4789, 0.4952], ["Hf", 0.8677, 0.3359, 0.8833], ["Hf", 0.8272, 0.1404, 0.646], ["O", 0.6109, 0.4271, 0.4068], ["O", 0.2695, 0.9164, 0.3912], ["O", 0.0859, 0.6292, 0.2712], ["O", 0.1688, 0.3968, 0.4443], ["O", 0.9118, 0.9837, 0.4431], ["O", 0.2951, 0.7567, 0.7944], ["Hf", 0.1162, 0.2361, 0.0175], ["O", 0.2561, 0.6154, 0.104], ["O", 0.3845, 0.336, 0.7466], ["O", 0.719, 0.1729, 0.4999], ["O", 0.407, 0.1767, 0.9062], ["O", 0.7489, 0.0899, 0.0743], ["O", 0.1476, 0.6085, 0.9157], ["Hf", 0.6105, 0.3458, 0.1073], ["Hf", 0.0959, 0.4525, 0.8086], ["O", 0.6884, 0.8557, 0.4394], ["O", 0.2231, 0.3693, 0.9285], ["Hf", 0.0852, 0.5591, 0.0934], ["O", 0.7025, 0.9015, 0.9286], ["O", 0.9608, 0.2219, 0.5461], ["O", 0.193, 0.0653, 0.9778], ["O", 0.4229, 0.6658, 0.9679], ["Al", 0.2722, 0.696, 0.9494], ["Hf", 0.4009, 0.8638, 0.2721], ["O", 0.9418, 0.4049, 0.3567], ["Al", 0.0972, 0.1527, 0.6461], ["O", 0.8341, 0.7203, 0.8536], ["O", 0.692, 0.0492, 0.3141], ["O", 0.5275, 0.9529, 0.1316], ["O", 0.9348, 0.4205, 0.7068], ["O", 0.8948, 0.5213, 0.1657], ["O", 0.2875, 0.2042, 0.5764], ["O", 0.7567, 0.3902, 0.0312], ["O", 0.1245, 0.0415, 0.5229], ["O", 0.9846, 0.4732, 0.9532], ["Hf", 0.1073, 0.9534, 0.0959], ["Hf", 0.3282, 0.0866, 0.446], ["Hf", 0.9256, 0.5874, 0.3432], ["Hf", 0.1497, 0.774, 0.3724], ["O", 0.9378, 0.2534, 0.0407], ["O", 0.1047, 0.3783, 0.1603], ["Al", 0.4373, 0.8133, 0.7022], ["Hf", 0.2455, 0.321, 0.2724], ["O", 0.0956, 0.868, 0.7593], ["Al", 0.2301, 0.6882, 0.6649], ["O", 0.4739, 0.9942, 0.3739], ["Al", 0.7653, 0.1832, 0.3532], ["O", 0.1757, 0.8247, 0.9777], ["O", 0.9173, 0.5531, 0.5243], ["O", 0.7755, 0.2269, 0.7814], ["Al", 0.8138, 0.9544, 0.0335], ["Hf", 0.0139, 0.7599, 0.8801], ["O", 0.8743, 0.8131, 0.6612], ["Hf", 0.811, 0.5928, 0.9964], ["O", 0.0685, 0.9063, 0.2671], ["O", 0.6675, 0.6764, 0.0284], ["O", 0.0711, 0.1125, 0.1609], ["O", 0.6978, 0.6747, 0.6422], ["O", 0.3789, 0.4444, 0.2591], ["O", 0.8112, 0.8738, 0.1689], ["O", 0.4656, 0.412, 0.0093], ["Hf", 0.6115, 0.0167, 0.499], ["O", 0.195, 0.1667, 0.3485], ["O", 0.3932, 0.93, 0.9484], ["O", 0.2848, 0.2253, 0.1249], ["Hf", 0.2404, 0.9444, 0.8392], ["Hf", 0.5458, 0.8058, 0.9972], ["Al", 0.6355, 0.063, 0.1649], ["O", 0.5909, 0.506, 0.1897], ["O", 0.2138, 0.5318, 0.682], ["O", 0.4811, 0.7328, 0.1766], ["Hf", 0.3819, 0.1432, 0.7206], ["O", 0.7613, 0.6524, 0.3321], ["O", 0.5317, 0.1833, 0.1314], ["O", 0.3715, 0.7037, 0.5986], ["O", 0.5489, 0.7872, 0.8124], ["Hf", 0.7124, 0.839, 0.7587]]}, "run_times": ["r²SCAN and HSE06 on the channel's crystal in our DFT code (8 atoms): 26 s on 16 vCPUs (Intel Xeon).", "melt, quench and vibrations of the glass with PET-MAD, 6 runs (114 atoms): 2,317 to 2,909 s each on 4 vCPUs (AMD EPYC).", "r²SCAN relaxation of the glass in our DFT code, 6 runs (114 atoms): 196 to 564 s each on 16 vCPUs (AMD EPYC, Intel Xeon).", "levels of the glass in our DFT code, once with HSE06 and twice with dielectric-dependent PBE0, 6 runs (114 atoms): 466 to 752 s each on 16 vCPUs (AMD EPYC).", "melt and quench of the insulator on the channel with PET-MAD, 10 runs (218 atoms): 1,031 to 1,303 s each on 16 vCPUs (AMD EPYC).", "r²SCAN relaxation of the stack in our DFT code, 10 runs (218 atoms): 141 to 292 s each on 16 vCPUs (AMD EPYC, Intel Xeon)."]}